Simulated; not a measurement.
{"formula": "CaScZrIr2", "space_group": "I-4m2", "property": "plasma frequency and Fermi velocity", "method": {"name": "r²SCAN", "program": "The DFT code and BoltzTraP2 26.3.1", "known_error": "In our tests on 28 metals, its plasma frequencies missed the measured ones by 13% in the median and were mostly too high, most of all in the magnets Fe and FeSn, at 1.7 and 2.6 times the measured."}, "notes": ["BoltzTraP2 interpolated the bands from 444 irreducible k-points. The sums over the Fermi surface are at 300 K, without spin–orbit coupling. The plasma frequency is Drude's, unscreened. All electrons are taken to have one mean free path λ, which isn't calculated. Correlations that make electrons heavier are left out."], "values": {"plasma_frequency_eV": 3.77, "rms_fermi_velocity_1e5_m_per_s": 4.92, "resistivity_times_mean_free_path_1e-16_ohm_m2": 17.6, "lowest_plasma_frequency_eV": 3.02, "highest_plasma_frequency_eV": 4.94, "resistivity_times_mean_free_path_along_best_axis_1e-16_ohm_m2": 10.3, "resistivity_times_mean_free_path_along_worst_axis_1e-16_ohm_m2": 27.5}, "structure": {"cell": {"a": 4.403, "c": 11.332}, "sites": [["Ca", "2a", 0, 0, 0], ["Sc", "2c", 0, 0.5, 0.25], ["Zr", "2d", 0, 0.5, 0.75], ["Ir", "4e", 0, 0, 0.3869]], "relaxed_in": "r²SCAN", "starting_structure": "a calculated one from the Alexandria database"}, "ground_state": {"method": "r²SCAN", "program": "dft", "energy_above_hull_meV_per_atom": 56, "magnetic_order": "none"}, "notes_on_the_results": {"notes": ["The plasma frequency is 3.02 eV in the ab plane and 4.94 along c, with a root mean square of 3.77. On their own k-mesh, these sums have 0.49 states per eV and atom at the Fermi level.", "The resistivity times λ is 27.5 × 10⁻¹⁶ Ω m² in the ab plane and 10.3 along c, with a harmonic mean of 17.6."]}, "run_times": {"this_property": ["r²SCAN single point with band energies, 4 runs (5 atoms, 400 k-points): from 16 s (bands at 87 k-points) to 36 s (bands at 320 k-points) on 4 vCPUs (AMD EPYC), summing to 1.8 min.", "r²SCAN single point with band energies (5 atoms, 400 k-points, bands at 444 k-points): 14 s on 16 vCPUs (AMD EPYC).", "BoltzTraP2, band interpolation and Boltzmann transport, 3 runs (5 atoms, 3 bands): from 4 s (87 irreducible k-points) to 5 s (444 irreducible k-points) on 4 vCPUs (Intel Xeon), summing to 13 s.", "Together these used 12 vCPU-minutes."]}}